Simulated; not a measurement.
{"formula": "RbLiZnBr4", "space_group": "P2_1/m", "property": "electric field gradients and quadrupole couplings", "method": {"name": "r²SCAN+rVV10", "program": "dft", "known_error": "In our tests on 74 crystals, 83 quadrupole couplings of various elements lay typically 10% from the measured ones, and within 25% four times in five, though small ones can be far off."}, "notes": ["The gradients are for atoms at rest. Vzz is the tensor's principal value of largest size. A coupling is the size of eQVzz/h, for the isotope's tabulated quadrupole moment Q (Stone, IAEA, INDC(NDS)-0833, 2021). A site's number counts its element's sites in the structure's order.", "The remaining notes are on the crystal's structure and ground state.", "The gap of a halide in r²SCAN+rVV10 is typically 25 to 35% too narrow, by our tests."], "caution": "Some of these results are doubtful; see the notes after them.", "structure": {"cell": {"a": 6.363, "b": 7.482, "c": 9.094, "beta": 106.09}, "sites": [["Rb", "2e", 0.237, 0.25, 0.0771], ["Li", "2e", 0.3009, 0.25, 0.6518], ["Zn", "2e", 0.8141, 0.25, 0.6737], ["Br", "2e", 0.5092, 0.25, 0.4538], ["Br", "2e", 0.6464, 0.25, 0.8884], ["Br", "4f", 0.0644, 0.0018, 0.7203]], "relaxed_in": "r²SCAN+rVV10", "starting_structure": "a calculated one from the Alexandria database"}, "values": {"sites": {"Rb": {"Vzz_1e21_V_per_m2": -1.93, "asymmetry": 0.03, "isotope": "87Rb", "quadrupole_coupling_size_MHz": 6.22, "highest_NQR_line_MHz": 3.11}, "Li": {"Vzz_1e21_V_per_m2": -0.074, "asymmetry": 0.71, "isotope": "7Li", "quadrupole_coupling_size_MHz": 0.071, "highest_NQR_line_MHz": 0.039}, "Zn": {"Vzz_1e21_V_per_m2": -2.99, "asymmetry": 0.93, "isotope": "67Zn", "quadrupole_coupling_size_MHz": 8.82, "highest_NQR_line_MHz": 2.36}, "Br1": {"Vzz_1e21_V_per_m2": 25.2, "asymmetry": 0.49, "Vzz_axis": "towards a neighbouring Zn", "isotope": "79Br", "quadrupole_coupling_size_MHz": 188, "highest_NQR_line_MHz": 97.6}, "Br2": {"Vzz_1e21_V_per_m2": 16.5, "asymmetry": 0.23, "Vzz_axis": "towards a neighbouring Zn", "isotope": "79Br", "quadrupole_coupling_size_MHz": 123, "highest_NQR_line_MHz": 62.0}, "Br3": {"Vzz_1e21_V_per_m2": 19.9, "asymmetry": 0.43, "Vzz_axis": "towards a neighbouring Zn", "isotope": "79Br", "quadrupole_coupling_size_MHz": 148, "highest_NQR_line_MHz": 76.4}}}, "ground_state": {"method": "r²SCAN+rVV10", "program": "dft", "energy_above_hull_meV_per_atom": 29, "magnetic_order": "none"}, "notes_on_the_results": {"notes": ["By Löwdin's projections, Br1's p orbital along the axis of Vzz holds 1.78 electrons, and the two across it 1.95 each on average; Br2's p orbital along the axis of Vzz holds 1.83 electrons, and the two across it 1.94 each on average; Br3's p orbital along the axis of Vzz holds 1.79 electrons, and the two across it 1.94 each on average. These counts move charge from anions to cations, so they compare only between sites with like neighbours, and to about 0.03 electron. In our tests an imbalance of under 0.2 electron followed the gradient poorly.", "Where the asymmetry is near 1, Vzz's sign and axis say little."]}, "run_times": {"this_property": ["r²SCAN+rVV10 single point with electric field gradients (14 atoms, 90 k-points): 12 s on 16 vCPUs (Intel Xeon).", "r²SCAN+rVV10 single point (14 atoms, 90 k-points): 12 s on 16 vCPUs (Intel Xeon).", "Together these used 6.4 vCPU-minutes."]}}